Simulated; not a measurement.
{"formula": "BaCa2CoF8", "space_group": "P2/m", "property": "band gap and magnetic moments under pressure", "method": {"name": "r²SCAN+U (U = 2.3 eV on Co), from cells of slightly less and more volume with the shape and atoms relaxed, at 0 K", "program": "dft", "known_error": "In our tests of r²SCAN on nine mostly stiff crystals without moments, the gap's dE/d ln V was on average 1.0 eV from the measured one and its dE/dP 7 meV per GPa, though a soft crystal's error per GPa can be many times that, and those tests say nothing of a magnet's slopes."}, "notes": ["The remaining notes are on the crystal's structure and ground state.", "In our tests on five chlorides and bromides, the gap in r²SCAN with a U was up to 1.5 eV too narrow. We have tested no fluoride, whose gap may be several eV too narrow.", "r²SCAN+U can choose the wrong magnetic order, or give one to a crystal that really has none."], "caution": "Some of these results are doubtful; see the notes after them.", "structure": {"cell": {"a": 4.071, "b": 7.652, "c": 5.507, "beta": 94.52}, "sites": [["Ba", "1a", 0, 0, 0], ["Ca", "2l", 0.5, 0.2705, 0.5], ["Co", "1b", 0, 0.5, 0], ["F", "2m", 0.4787, 0, 0.7197], ["F", "2n", 0.4419, 0.5, 0.2317], ["F", "4o", 0.0334, 0.2876, 0.747]], "relaxed_in": "r²SCAN+U (U = 2.3 eV on Co)", "starting_structure": "a calculated one from the Alexandria database"}, "values": {"gap_slope_with_pressure_meV_per_GPa": 12.4, "gap_slope_with_log_volume_eV": -0.95, "least_direct_gap_slope_with_log_volume_eV": -0.81, "log_moment_slope_with_log_volume": 0.03, "hydrostatic_bulk_modulus_GPa": 76.6}, "ground_state": {"method": "r²SCAN+U", "program": "dft", "energy_above_hull_meV_per_atom": 102, "band_gap_eV": 4.49, "magnetic_order": "antiferromagnetic"}, "notes_on_the_results": {"notes": ["With 2% less and more volume (steps of 0.02 in ln V), and the shape and atoms relaxed, in the same magnetic order, the pressure changes by +1.62 and −1.44 GPa, which is a bulk modulus of 76.6 GPa. Each 1% of volume changes a by 0.53%, b by 0.26% and c by 0.22%, and the angles too.", "The r²SCAN+U gap changes by +19 meV when squeezed and by −19 meV when stretched, so dE/d ln V is −0.95 eV and dE/dP is 12.4 meV per GPa.", "The least direct gap changes by +16 meV when squeezed and by −16 meV when stretched, so its dE/d ln V is −0.81 eV and its dE/dP is 10.6 meV per GPa.", "The integral of the spin density's size, which is 0.25 μB per atom, changes by −0.06% when squeezed and by +0.06% when stretched, so d ln m/d ln V is 0.03.", "A slope of under 1 eV in the volume is within the method's error, so even its sign is unsure.", "The remaining notes are on the crystal's structure and ground state.", "The crystal's relaxation moved far from the starting structure.", "The crystal's relaxation began in space group P-1 with 12 atoms in the primitive cell, and ended within 0.03 Å of the higher symmetry of space group P2/m."]}, "run_times": {"this_property": ["r²SCAN+U relaxation in a fixed cell, 11 runs (24 atoms, 120 k-points, spin-polarised): from 31 s (1 step) to 2.4 min (4 steps) on 16 vCPUs, summing to 11 min.", "r²SCAN+U single point with band energies, 3 runs (24 atoms, 120 k-points, bands at 77 k-points, spin-polarised): 40 to 44 s each on 16 vCPUs, summing to 2.1 min.", "Together these used 3.6 vCPU-hours."]}}